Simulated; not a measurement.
{"formula": "PdGa2Al8", "space_group": "C2/m", "property": "Bader charges", "method": {"name": "r²SCAN, with Bader's analysis of the density", "program": "our DFT code", "known_error": "In our tests on over 100 crystals, our DFT code's and VASP's mean charges of an element differed by 0.01 e in the median, and by about 0.3 e at most, in perchlorates, where our DFT code's match a calculation with all the electrons."}, "notes": ["Sites are numbered by element in the order of the structure's list, and are given only where an element's atoms differ by 0.05 e or more.", "A Bader charge is not an oxidation state: in a salt it's usually smaller, and in an alloy it also counts how the atoms share the space.", "Our own script averages the atoms' charges, and gives any maximum of the density on a bond between two like atoms of a non-metal or metalloid to those atoms.", "Electrons between the atoms, as in an electride, count as an atom's unless the density has a maximum there."], "structure": {"cell": {"a": 14.306, "b": 4.043, "c": 6.233, "beta": 105.51}, "sites": [["Pd", "2a", 0, 0, 0], ["Ga", "4i", 0.2799, 0, 0.3672], ["Al", "4i", 0.088, 0, 0.4407], ["Al", "4i", 0.1788, 0, 0.909], ["Al", "4i", 0.3651, 0, 0.8251], ["Al", "4i", 0.4569, 0, 0.2724]], "relaxed_in": "r²SCAN", "starting_structure": "a calculated one from the Alexandria database"}, "values": {"mean_charges_e": {"Pd": -1.92, "Ga": -0.75, "Al": 0.43}, "charges_of_unlike_sites_e": {"Al1": 0.41, "Al2": 0.46, "Al3": 0.41, "Al4": 0.43}, "mean_basin_volumes_Å3": {"Pd": 23.6, "Ga": 19.5, "Al": 13.9}}, "ground_state": {"method": "r²SCAN", "program": "our DFT code", "energy_above_hull_meV_per_atom": 100, "magnetic_order": "none"}, "run_times": {"this_property": ["Our DFT code, r²SCAN single point with Bader charges (11 atoms, 540 k-points): 11 s on 16 vCPUs (AMD EPYC)."]}}